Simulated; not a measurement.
{"formula": "EuCd2I6", "space_group": "R-3m", "property": "band gap", "method": {"name": "HSE06, without phonons or spin–orbit coupling", "program": "our DFT code", "known_error": "In our tests on three rock-salt chalcogenides of divalent europium, HSE06's gap was 1 to 1.5 eV narrower than the measured one, and we have no test on its other compounds."}, "notes": ["The least direct gap is taken within one spin.", "With divalent europium this gap depends on the code: VASP's is usually about 0.3 eV narrower than our DFT code's.", "Spin–orbit coupling, which is left out, may narrow this gap.", "In our tests on 207 iodides, it took 0.2 eV off the gap in the median, and up to 0.5.", "HSE06 with spin–orbit coupling isn't set up here for magnets.", "Coordinates of k are in the reciprocal axes of the conventional cell.", "The remaining notes are on the crystal's structure and ground state.", "r²SCAN can make the volume of a compound of divalent Eu 5% too small.", "r²SCAN puts europium's filled 4f states too high, so the real gap may be much wider than r²SCAN's.", "The ground state's two gaps alone don't show whether spin–orbit coupling has inverted the bands.", "r²SCAN+rVV10 can choose the wrong magnetic order, or give one to a crystal that really has none."], "caution": "The crystal's structure or ground state is in some doubt; see the notes after the results.", "values": {"band_gap_eV": 2.15, "gap_type": "indirect", "valence_top_at": "Γ", "conduction_bottom_at": "zone-boundary point k = (0.5, 0, 0.5)", "least_direct_gap_eV": 2.28, "least_direct_gap_at": "zone-boundary point k = (0.5, 0, 0.5)", "band_gap_with_spin_orbit_eV": null}, "structure": {"cell": {"a": 4.347, "c": 62.801}, "sites": [["Eu", "3a", 0, 0, 0], ["Cd", "6c", 0, 0, 0.4461], ["I", "6c", 0, 0, 0.0861], ["I", "6c", 0, 0, 0.1939], ["I", "6c", 0, 0, 0.302]], "relaxed_in": "r²SCAN+rVV10", "starting_structure": "a calculated one, made by putting other elements into a structure from the Materials Project or the Crystallography Open Database and relaxing it with the learned potential PET-OMat"}, "ground_state": {"method": "r²SCAN+rVV10", "program": "our DFT code", "energy_above_hull_meV_per_atom": 20, "band_gap_eV": 0.36, "band_gap_with_spin_orbit_eV": 0.21, "magnetic_order": "ferromagnetic", "kind_of_order_is_decided_in_this_method": false}, "notes_on_the_results": {"notes": ["Both edges belong to the majority spin.", "The remaining notes are on the crystal's structure and ground state.", "The magnetic order is undecided, since the lowest states are too close to rank with confidence."]}, "run_times": {"this_property": ["Our DFT code, HSE06 single point with band energies (9 atoms, 25 k-points, bands at 4 k-points, spin-polarised): 70 s on 16 vCPUs (Intel Xeon)."]}}